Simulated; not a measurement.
{"formula": "In2GaAs3", "space_group": "I-4m2", "property": "relaxed structure and formation energy", "method": {"name": "r²SCAN+rVV10", "program": "dft", "known_error": "On compounds with a large volume per atom in our tests, it missed measured formation enthalpies by 0.06 eV per atom and volumes by 1.7% on average. Its competing phases and elements may have used one too. Put on one zero, their energies agreed within 0.13 meV per atom in nine of ten, but about one magnetic run in fifty ended in another state."}, "notes": ["A learned potential took the relaxation's first steps, and DFT finished it. No distortion of lower symmetry was looked for, except any that an order of spins or orbitals brings, so the crystal may be unstable against one.", "The hull is built from a list of measured and predicted phases of these elements, in the same method. Most of those were relaxed by a learned potential and then loosely by DFT, which in a few left the potential's cell as it was.", "A label such as As1 counts that element's sites, in the structure's order.", "The formation energy is relative to fcc In, α-Ga and grey As.", "Our list of phases has no other structure of this formula, so none was compared.", "The relaxed crystal is itself among the listed phases, one from the Materials Project."], "caution": "Some of these results are doubtful; see the notes after them.", "structure": {"cell": {"a": 4.19, "c": 17.892}, "sites": [["In", "4e", 0, 0, 0.3373], ["Ga", "2a", 0, 0, 0], ["As", "2c", 0, 0.5, 0.25], ["As", "4f", 0, 0.5, 0.5748]], "relaxed_in": "r²SCAN+rVV10", "before_relaxation": {"source": "a calculated one from the Materials Project", "space_group": "I-4m2", "cell": {"a": 4.28, "c": 18.12}, "sites": [["In", "4e", 0, 0, 0.3368], ["Ga", "2a", 0, 0, 0], ["As", "2c", 0, 0.5, 0.25], ["As", "4f", 0, 0.5, 0.5755]]}}, "values": {"formation_energy_eV_per_atom": -0.366, "energy_above_hull_meV_per_atom": 21, "cohesive_energy_eV_per_atom": 3.28, "band_gap_eV": 0.25, "gap_is_direct": true, "least_direct_gap_eV": 0.25, "density_g_per_cm3": 5.54, "volume_Å3_per_atom": 26.17, "magnetic_order": "none", "dimensions_of_bonding": 3, "is_polar": false, "nearest_neighbours_Å": {"Ga–As": 2.49, "In–As": 2.61}, "neighbours": {"In": "4 As (2 at 2.61 and 2 at 2.62 Å) [InAs₄ tetrahedron]", "Ga": "4 As at 2.49 Å [GaAs₄ tetrahedron, angles 107 to 115°]", "As1": "4 In at 2.61 Å", "As2": "2 Ga at 2.49 Å and 2 In at 2.62 Å"}, "lowest_mixture_of_other_formulas": [{"formula": "InAs", "space_group": "F-43m", "share_of_atoms": 0.667, "formation_energy_eV_per_atom": -0.36, "structure_is_from": "the Materials Project"}, {"formula": "GaAs", "space_group": "F-43m", "share_of_atoms": 0.333, "formation_energy_eV_per_atom": -0.441, "structure_is_from": "the Materials Project"}], "energy_above_that_mixture_meV_per_atom": 21}, "notes_on_the_results": {"notes": ["With a gap as narrow as this crystal's, r²SCAN+rVV10 can put the wrong valley lowest, as it does in Ge.", "Through its 4 As, In shares corners with 8 In (In–As–In 106 to 111°) and 4 Ga. Through its 4 As, Ga shares corners with 8 In and 4 Ga (Ga–As–Ga 115°).", "No moments survive from a start with parallel spins.", "The band gap is direct, at Γ.", "In r²SCAN+rVV10, a gap as narrow as this crystal's is often half the real one, or less."]}, "run_times": {"relaxation_and_ground_state": ["r²SCAN+rVV10 single point, 4 runs (6 atoms): from 5 s (72 k-points, light settings) to 12 s (64 k-points, spin-polarised) on 4 vCPUs (AMD EPYC), summing to 32 s.", "r²SCAN+rVV10 relaxation (6 atoms, 147 k-points, 5 steps): 12 s on 4 vCPUs (AMD EPYC).", "r²SCAN+rVV10 single point with band energies, 3 runs (6 atoms, 144 k-points): from 7 s (bands at 3 k-points) to 12 s (bands at 87 k-points) on 4 vCPUs (AMD EPYC), summing to 27 s.", "Together these used 4.7 vCPU-minutes."]}}